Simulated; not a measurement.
{"formula": "Ca2V3O8", "space_group": "C2/m", "property": "magnetic ordering temperature, exchange couplings and magnons", "method": {"name": "r²SCAN+U (U = 1 eV on V) fit to collinear orders' energies, with a classical Monte Carlo", "program": "The DFT code and UppASD 6.0.2", "known_error": "On oxides and fluorides with a U it was mostly too low, and came within a quarter of the measured ordering temperature for 7 of 9 in our first test but only 1 of 11 in a second, where it gave 0.1 to 2 times the measured one, and it was far too high for a ferromagnetic iodide."}, "notes": ["These values belong to the calculated collinear order, which may well not be the real one, and another order would have others.", "The couplings are from the energies of collinear orders, with the relaxed crystal held. 26 runs were made, in cells of up to 26 atoms. The k-meshes have 60 to 135 points.", "The Curie–Weiss temperature is much rougher than an ordering temperature, and can have the wrong sign where couplings compete.", "A coupling's neighbours are the number of such pairs that an atom of its first site has, on average.", "With the same couplings, quantum spins S would have mean-field and Curie–Weiss temperatures (S + 1)/S times as large as these classical ones.", "With a U the couplings and magnons may still be too strong. Classical spins order too low, which can hide that in the temperature.", "An element's sites are numbered as they come in the structure.", "The remaining notes are on the crystal's structure and ground state.", "r²SCAN+U can choose the wrong magnetic order, or give one to a crystal that really has none.", "A U can give moments to a compound with one d electron that really has none, as it does the metal SrVO₃, and VO₂, whose ions really pair."], "caution": "The crystal's structure or ground state is in some doubt; see the notes after the results.", "structure": {"cell": {"a": 11.137, "b": 6.19, "c": 4.872, "beta": 111.26}, "sites": [["Ca", "4i", 0.2758, 0, 0.8403], ["V", "2a", 0, 0, 0], ["V", "4h", 0, 0.2707, 0.5], ["O", "4i", 0.0996, 0, 0.3934], ["O", "4i", 0.3975, 0, 0.5454], ["O", "8j", 0.1039, 0.2183, 0.8867]], "relaxed_in": "r²SCAN+U (U = 1 eV on V)", "starting_structure": "a calculated one from the Materials Project"}, "values": {"curie_temperature_K": 37, "mean_field_temperature_K": 79, "curie_weiss_temperature_K": 78, "model_keeps_the_order": true, "magnon_bandwidth_meV": 74, "spin_wave_stiffness_meV_Å2": 40, "exchange_stiffness_pJ_per_m": 0.31, "mean_spins_with_what_they_induce_μB": {"V1": 1.0, "V2": 1.0}, "chief_couplings": [{"pair": "V2–V2", "distance_Å": 2.84, "neighbours": 1, "J_meV": 12.2}, {"pair": "V2–V2", "distance_Å": 3.35, "neighbours": 1, "J_meV": 2.3}, {"pair": "V2–V2", "distance_Å": 4.87, "neighbours": 2, "J_meV": 0.08}, {"pair": "V2–V2", "distance_Å": 5.57, "neighbours": 2, "J_meV": 0.02}, {"pair": "V2–V2", "distance_Å": 5.64, "neighbours": 2, "J_meV": -0.03}, {"pair": "V2–V2", "distance_Å": 5.91, "neighbours": 2, "J_meV": 0.09}, {"pair": "V2–V2", "distance_Å": 6.19, "neighbours": 2, "J_meV": -0.44}, {"pair": "V2–V2", "distance_Å": 6.37, "neighbours": 4, "J_meV": 0.01}, {"pair": "V1–V2", "distance_Å": 2.96, "neighbours": 4, "J_meV": 3.7}, {"pair": "V1–V2", "distance_Å": 5.13, "neighbours": 4, "J_meV": 0.18}, {"pair": "V1–V2", "distance_Å": 5.4, "neighbours": 4, "J_meV": 0.1}, {"pair": "V1–V1", "distance_Å": 4.87, "neighbours": 2, "J_meV": 0.18}, {"pair": "V1–V1", "distance_Å": 6.19, "neighbours": 2, "J_meV": 0.09}, {"pair": "V1–V1", "distance_Å": 6.37, "neighbours": 4, "J_meV": 0.03}]}, "ground_state": {"method": "r²SCAN+U", "program": "dft", "energy_above_hull_meV_per_atom": 23, "magnetic_order": "ferromagnetic", "kind_of_order_is_decided_in_this_method": false}, "notes_on_the_results": {"notes": ["They are fitted to E = −Σ J e·e over pairs of unit vectors, so a positive J favours parallel spins. There are 16 couplings, out to 6.7 Å, which take in those of longer bonds. Of the couplings, 2 are too small to tell from none, and taken as none. The fit misses the energies by 0.02 meV per spin, where those energies span 18 meV per spin.", "All of one atom's couplings add up to: V1 +16.4, V2 +21.8 meV.", "In the model this order is stable against every small turn, so no spiral, canting or other order lies lower.", "The magnons are from linear spin-wave theory without anisotropy. Their stiffness is the geometric mean of three principal values that run from 10 to 93 meV Å².", "The remaining notes are on the crystal's structure and ground state.", "The magnetic order is undecided, since the lowest states are too close to rank with confidence.", "The gap depends on the order: in r²SCAN+U and on the same k-points, another state, with opposed spins and no net moment, has a gap that is 0.08 eV wider."]}, "run_times": {"this_property": ["r²SCAN+U single point, 3 runs (13 atoms, 135 k-points, spin-polarised): 17 to 30 s each on 4 vCPUs (AMD EPYC), summing to 66 s.", "r²SCAN+U single point, 23 runs (26 atoms, spin-polarised): from 13 s (72 k-points) to 84 s (60 k-points) on 16 vCPUs, summing to 12 min.", "UppASD, classical Heisenberg Monte Carlo temperature scan with the model's ground state and spin waves (3 spins and 32 couplings per cell, supercells of some thousands of spins): 15 s on 16 vCPUs (Intel Xeon).", "Together these used 3.2 vCPU-hours."]}}